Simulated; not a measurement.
{"formula": "GaV4Se8", "space_group": "F-43m", "property": "relaxed structure and ground state", "method": {"name": "rev-vdW-DF2", "program": "VASP 6.6.1", "in_general": "The crystal is relaxed with density functional theory in VASP, a plane-wave PAW code, using rev-vdW-DF2, a nonlocal van der Waals functional, with spin. DFT starts from a learned potential's guess (PET-MAD or PET-OMat) where that lies near the starting structure, and from the starting structure too where the guess goes far. A few collinear magnetic orders are tried wherever a moment survives, and the relaxation keeps the starting symmetry unless such an order lowers it. All this is at 0 K, for perfectly ordered crystals, without zero-point energy, spin–orbit coupling or a Hubbard U. VASP gives the energies, forces and stresses, and our own optimiser moves the atoms and the cell, with the stress corrected for the finite cutoff.", "caveats": ["This functional's exchange is a GGA's, which makes a magnetic insulator's gap far too narrow, or closes it. In our test rev-vdW-DF2 gave NiCl₂ 1.0 eV, where HSE06 gave 4.2.", "The ground state's runs didn't search the filling of the open d or f shell, so a state of lower energy, perhaps with a gap, may have been missed."]}, "notes": ["This functional's exchange is a GGA's, which makes a magnetic insulator's gap far too narrow, or closes it. In our test rev-vdW-DF2 gave NiCl₂ 1.0 eV, where HSE06 gave 4.2."], "structure": {"cell": {"a": 10.158}, "sites": [["Ga", "4a", 0, 0, 0], ["V", "16e", 0.3961, 0.3961, 0.3961], ["Se", "16e", 0.1378, 0.1378, 0.1378], ["Se", "16e", 0.6322, 0.6322, 0.6322]], "relaxed_in": "rev-vdW-DF2", "starting_structure": "a measured one from the Crystallography Open Database", "before_relaxation": {"space_group": "F-43m", "cell": {"a": 10.135}, "sites": [["Ga", "4a", 0, 0, 0], ["V", "16e", 0.3966, 0.3966, 0.3966], ["Se", "16e", 0.1363, 0.1363, 0.1363], ["Se", "16e", 0.6322, 0.6322, 0.6322]]}}, "values": {"volume_Å3_per_atom": 20.16, "density_g_per_cm3": 5.74, "formation_energy_eV_per_atom": -0.746, "band_gap_eV": 0.0, "magnetic_order": "ferromagnetic", "net_spin_moment_μB_per_formula_unit": 5.0, "largest_atomic_spin_moment_μB": 1.16}, "measured": ["Measured at an unlisted temperature: a = 10.135 Å (Haeuseler et al., International Journal of Inorganic Materials 3, 409, 2001; COD 1526225). The relaxed volume is 0.7% larger. In the measured cell, the relaxed fractional coordinates put every atom within 0.03 Å of its measured place."], "notes_on_the_results": {"notes": ["Relaxed GaV₄Se₈: space group F-43m, 13 atoms in the primitive cell, 20.16 Å³ per atom, 5.74 g/cm³", "Neighbours: Ga has 4 Se at 2.42 Å [GaSe₄ tetrahedron]. V has 6 Se (3 at 2.43 and 3 at 2.67 Å) and 3 V at 2.98 Å [VSe₆ octahedron, angles 74 to 103°]. Se1 has 1 Ga at 2.42 Å and 3 V at 2.67 Å. Se2 has 3 V at 2.43 Å.", "Formation energy: −0.746 eV per atom, from α-Ga (space group Cmce), bcc V (space group Im-3m) and trigonal Se (space group P3_121).", "Magnetism: ferromagnetic, with a net moment of 5.00 μB per formula unit (μ₀M = 0.222 T). The moments within atomic spheres, whose radii are about 0.4 of each atom's shortest bond and so grow with it, are V 1.16, Se1 −0.05, Se2 −0.06 μB.", "This is the lowest state found from six collinear starts. On the structure relaxed from parallel spins, rougher runs with fewer k-points give the states these energies in meV per V, by the share of V–V pairs that are opposed: parallel, 0; none at 2.98 Å, 2/3 at 4.20 Å and 2/3 at 6.25 Å, +12.5; 2/3 at 2.98 Å, none at 4.20 Å and 2/3 at 6.25 Å (0.8 μB on V), +53; 2/3 at 2.98 Å, 2/3 at 4.20 Å and 2/3 at 6.25 Å (0.7 μB on V), +54. With the full k-points, and relaxed only where that promised a gain, the best other state lies 12.2 meV per V higher. The list leaves out further states, from +54 up.", "The V ions lie on a symmetry axis with their d level partly filled, and no run started from a Jahn–Teller distortion that alternates from ion to ion. So rev-vdW-DF2 could have missed a gap that needs such a distortion, or an order of the orbitals or charges.", "Band gap (rev-vdW-DF2): none, as the valence and conduction bands overlap, by at least 0.11 eV. The density of states at the Fermi level, averaged over about 0.1 eV, is 0.14 per eV per atom. Its spin polarisation is 100%, in favour of the minority spin. It is a half-metal: the majority spin has a gap of 0.77 eV, with the Fermi level 0.23 eV above the gap's lower edge."]}, "run_times": {"this_calculation": ["VASP, rev-vdW-DF2 single point, 10 runs (13 atoms): from 49 s (5×5×5 k-mesh, light settings) to 3.5 min (6×6×6 k-mesh, spin-polarised) on 16 vCPUs (AMD EPYC), summing to 19 min.", "VASP, rev-vdW-DF2 single point, 6 runs (26 atoms, spin-polarised): from 3.6 min (64 k-points, light settings) to 12 min (108 k-points) on 32 vCPUs, summing to 43 min.", "The learned potential PET-OMat, finite-difference Hessian to precondition DFT's relaxation, 4 runs: from 10 s (13 atoms) to 17 s (26 atoms) on 4 vCPUs (AMD EPYC), summing to 53 s.", "VASP, rev-vdW-DF2 relaxation, 3 runs (13 atoms, 4 steps): from 4.7 min to 6.3 min (both of those: 4×4×4 k-mesh, spin-polarised) on 16 vCPUs (AMD EPYC), summing to 16 min.", "VASP, rev-vdW-DF2 relaxation (26 atoms, 36 k-points, spin-polarised, 4 steps): 21 min on 32 vCPUs (Intel Xeon).", "VASP, rev-vdW-DF2 single point with band energies, 2 runs (13 atoms, 6×6×6 k-mesh, spin-polarised): 7.4 min (bands at 36 k-points) and 9.9 min (bands at 80 k-points) on 16 vCPUs.", "Together these used 48 vCPU-hours."]}}